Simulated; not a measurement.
{"formula": "MgHgSe2", "space_group": "P3m1", "property": "refractive index and optical absorption", "method": {"name": "r²SCAN+rVV10 by independent particles, moved to HSE06's gap, without excitons, local fields, phonons or spin–orbit coupling", "program": "dft", "known_error": "In our tests on 54 crystals with direct gaps over 1.2 eV, it missed the refractive index measured below the gap by 3% on average, while Abbe numbers were about a quarter too high, and absorption near the edge was often only half the measured."}, "notes": ["If p, d or f levels of Hg form a band edge, spin–orbit coupling mixes them, which can shrink the spread between polarisations.", "The onsets share the error of HSE06's gap. In our tests on 150 semiconductors to which it gave 1 to 4 eV, HSE06 missed the measured gap by 0.3 eV on average, and was up to about 1 eV too narrow in ionic ones.", "The remaining notes are on the crystal's structure and ground state.", "Without spin–orbit coupling, a narrow gap in r²SCAN+rVV10 of a compound of Sb, Te, Hg or Tl can be too wide as well as too narrow."], "caution": "Some of these results are doubtful; see the notes after them.", "values": {"refractive_index_at_long_wavelengths": 2.57, "electronic_permittivity": 6.62, "refractive_index_at_589_nm": 2.7, "refractive_index_at_589_nm_by_polarisation": {"across c": 2.68, "along c": 2.73}, "birefringence_at_long_wavelengths": 0.07, "birefringence_at_589_nm": 0.049, "abbe_number": null, "onset_of_direct_absorption_at_1_per_μm_eV": 1.17, "onset_above_band_gap_eV": 0.03, "onset_of_direct_absorption_at_10_per_μm_eV": 2.41, "direct_absorption_at_589_nm_per_μm": 7.8, "efficiency_of_an_ideal_solar_cell_0.5_μm_thick_by_direct_absorption_percent": 31.9}, "structure": {"cell": {"a": 4.279, "c": 6.94}, "sites": [["Mg", "1a", 0, 0, 0], ["Hg", "1b", "1/3", "2/3", 0.4892], ["Se", "1a", 0, 0, 0.6283], ["Se", "1b", "1/3", "2/3", 0.106]], "relaxed_in": "r²SCAN+rVV10", "starting_structure": "a calculated one from the Open Quantum Materials Database"}, "ground_state": {"method": "r²SCAN+rVV10", "program": "dft", "energy_above_hull_meV_per_atom": 38, "magnetic_order": "none"}, "notes_on_the_results": {"notes": ["Every transition is moved up by 0.47 eV, which makes the least direct gap 1.14 eV, as in HSE06. That is also its band gap.", "The transition across r²SCAN+rVV10's least direct gap, at Γ, is allowed: its Kane energy 2|p|²/m is 5.95 eV, as a mean over polarisations (8.9 across c and 0.00 along c). That is summed over the 2 transitions within about 0.03 eV of the lowest.", "Some polarisation reaches 1 per μm at 1.16 eV, and at 1.53 eV all of them do, a spread of 0.37 eV. By axis, it is first reached at 1.16 eV across c and 1.53 eV along c.", "Up to 8 eV, the mean ε₂, smoothed, has peaks of 8.7 at 4.1 eV, 10 at 6.6 eV and 7.9 at 7.7 eV.", "Light of 589 nm lies above the direct gap, so the index there is the real part of a complex one, which we haven't tested and which can change fast with the wavelength. The mean index rises by 0.0038 from 656 to 486 nm, for an Abbe number of 441.4, which doesn't count, since the crystal absorbs at or near those wavelengths.", "Sunlight (AM1.5G) offers 42.7 mA/cm² above the band gap of 1.14 eV, of which a film 500 nm thick on a mirror, with no reflection at its front, absorbs 40.7. With only the radiative loss of a perfect absorber with that gap, a film's efficiency would be 31.9%.", "Spin–orbit coupling, which is left out, narrows the least direct gap by 0.11 eV, and may move the onsets by as much."]}, "run_times": {"this_property": ["HSE06 single point (4 atoms, 196 k-points): 11 s on 16 vCPUs (AMD EPYC).", "r²SCAN+rVV10 single point with independent-particle optics, 2 runs (4 atoms, 320 k-points): 9 s (1 k-point for the optics, 7 empty bands) and 2.8 min (21 empty bands) on 4 vCPUs (AMD EPYC).", "Together these used 15 vCPU-minutes."]}}